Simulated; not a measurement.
{"formula": "Sn", "space_group": "Im-3m", "property": "lattice thermal conductivity", "of": {"temperature_K": 300}, "method": {"name": "harmonic phonons by finite displacements in r²SCAN", "program": "Our DFT code for the forces and phonopy 4.13 for the interpolation, with our own scripts for the force constants and sums", "known_error": "In our tests of r²SCAN, 11 of 136 crystals with a measured structure had an imaginary mode, and in 7 crystals whose lowest mode was at 20i to 73i cm⁻¹, VASP's lay within 9 cm⁻¹ of it."}, "notes": ["The electrons are smeared by 0.15 eV, which weakens any anomaly that comes from the Fermi surface.", "In a metal an imaginary mode can depend on the functional: in our test on a compound without moments, one of about 70i cm⁻¹ in r²SCAN was a real 75 in PBEsol.", "The k-points can move a metal's low modes far: in our tests a denser mesh raised one by half in one metal, and made a large imaginary one real in another.", "The values leave out spin–orbit coupling.", "The remaining notes are on the crystal's structure and ground state.", "r²SCAN puts grey tin, the reference for Sn, about 0.1 eV per atom too far below white tin, the metal (against the real difference in Mehl et al., arXiv:2010.07168). So a metal's formation energy can be about 0.1 eV too high for each Sn atom, as our fit to measured intermetallics also finds, with a wide scatter. That changes its energy above the hull only where elemental Sn is a competing phase."], "caution": "The crystal's structure or ground state is in some doubt; see the notes after the results.", "structure": {"cell": {"a": 3.772}, "sites": [["Sn", "2a", 0, 0, 0]], "relaxed_in": "r²SCAN", "starting_structure": "a calculated one from the Materials Project"}, "values": {"conductivity_W_per_m_K": null}, "ground_state": {"method": "r²SCAN", "program": "our DFT code", "energy_above_hull_meV_per_atom": 246, "magnetic_order": "none"}, "notes_on_the_results": {"notes": ["No conductivity was calculated, since the Boltzmann equation needs every phonon to be real.", "There are imaginary modes at 3 of the 8 wavevectors that were calculated. The lowest calculated mode is 28i cm⁻¹ at N. It moves the atoms mostly across the wavevector. So the crystal, as calculated, would distort at 0 K, unless zero-point motion prevents it. Heat can make such a structure stable, which harmonic phonons can't show.", "The remaining notes are on the crystal's structure and ground state.", "Another structure of this formula, a measured one (COD 9008568) in space group Fd-3m, lies 246 meV per atom below the crystal."]}, "run_times": {"this_property": ["Our DFT code, r²SCAN single point, 4 runs (1 atom): from 6 s (24×24×24 k-mesh) to 11 s (32,000 k-points) on 4 vCPUs (AMD EPYC), summing to 34 s.", "Our DFT code, r²SCAN single point, 12 runs: from 11 s (2 atoms, 6,912 k-points) to 86 s (4 atoms, 8,000 k-points) on 16 vCPUs (AMD EPYC), summing to 7.3 min.", "phonopy, phonon spectrum and thermal properties from given force constants (1 atom): 1 s on 4 vCPUs (AMD EPYC).", "phonopy, phonon density of states from given force constants (1 atom): 2 s on 4 vCPUs (AMD EPYC).", "Together these used 2.0 vCPU-hours."]}}